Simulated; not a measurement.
{"formula": "Ti6Co7Ga16", "space_group": "I4/mmm", "property": "phonon-limited electrical resistivity", "method": {"name": "An attempt at harmonic phonons and their coupling to the electrons by linear response in r²SCAN, without spin–orbit coupling, and then at the Boltzmann equation, whose result our own script scales to the converged plasma energy", "program": "dft", "known_error": "In our tests it gave 0.35 to 1.6 times the measured resistivities of 37 compounds, and typically 0.85 times."}, "notes": ["The DFT code relaxed the crystal again in r²SCAN, where its volume is 0.4% smaller and its atoms move by up to 0.16 Å. Linear response gave its harmonic phonons and their coupling to the electrons, on a mesh that stands for a supercell 12 Å wide. The electrons' smearing of 0.4 eV, with which the phonons were calculated, can hide a weak charge-density wave. For the sums over the Fermi surface, the phonons and their coupling were interpolated onto a much denser mesh.", "Spin fluctuations are left out, and if they are strong here they would add to the resistivity.", "The remaining notes are on the crystal's structure and ground state.", "r²SCAN puts the magnetic metals Cr, Fe and Co too low in energy beside many of their compounds, so one that has been made can seem unstable, most of all where that element is among its competing phases."], "caution": "The crystal's structure or ground state is in some doubt; see the notes after the results.", "values": {"resistivity_300K_microohm_cm": null}, "structure": {"cell": {"a": 8.311, "c": 11.599}, "sites": [["Ti", "4e", 0, 0, 0.3121], ["Ti", "8h", 0.2968, 0.2968, 0], ["Co", "2a", 0, 0, 0], ["Co", "4c", 0, 0.5, 0], ["Co", "8f", 0.25, 0.25, 0.25], ["Ga", "16n", 0, 0.2431, 0.1216], ["Ga", "16n", 0, 0.3089, 0.3465]], "relaxed_in": "r²SCAN", "starting_structure": "a calculated one from the Materials Project"}, "ground_state": {"method": "r²SCAN", "program": "dft", "energy_above_hull_meV_per_atom": 67, "magnetic_order": "ferrimagnetic"}, "notes_on_the_results": {"notes": ["No value is given. The ground state has moments, which a run in PBEsol didn't keep, and this calculation is of the crystal without them.", "Its Fermi surface has features that are too fine for the mesh. No larger mesh was tried, by our limits on a calculation's memory and time. The run's numbers follow all the same. They may be far off.", "By the Boltzmann equation, phonons give a perfect crystal 135 μΩ cm at 300 K, as the inverse of its mean conductivity. It is 140 in the plane of a and b, and 126 along c.", "Carriers, in r²SCAN: a plasma energy of 2.00 eV, 0.61 states per eV per atom at the Fermi level, and a root mean square speed of 0.19 × 10⁶ m/s. The plasma energy is a root mean square over directions. It is 1.91 in the plane of a and b, and 2.15 along c.", "Scattering: λ = 0.57, and λ_tr = 0.57 with each collision counted by how much it turns the current. Half of λ_tr comes from phonons under 12.3 meV. The lifetime, by Drude's formula, is 9.08 fs.", "In μΩ cm, the resistivity is 1207 λ_tr over the square of the plasma energy in eV, times 0.96 for how fully 300 K excites the phonons, and times 0.81 for the rest: the current favours the states that scatter least, and the bands change within kT of the Fermi level. With only the temperature and the phonons' excitation changed, as in Ziman's formula, it rises by 0.356% per K at 300 K, and falls to 24.1 μΩ cm at 77 K, where that formula errs high. Half of the resistivity at 77 K comes from phonons under 10.7 meV.", "The mean free path, weighted by the current, is 3.49 nm. A square wire 8 nm wide along c, the best of three directions at right angles, would have 175 μΩ cm, if its walls scatter every electron diffusely. Wires in other directions may differ: in our two tests on cubic metals, they gave up to 7% more in NiAl, and about twice as much in ReO₃.", "By Drude's formula, the resistivity is scaled from the plasma energy on the Fermi surface's mesh to the converged one. The mean free path isn't scaled, and its change with the mesh isn't given. With an eighth of the points on the mesh for the Fermi surface, the resistivity comes out 1% higher, and the wire's differs by under 1%. The density of states on the mesh for the Fermi surface is 14% above the converged one, so λ is probably about as much too high. The figure that is given for the states at the Fermi level is the converged one, and not the mesh's. The phonons' own mesh wasn't refined. At q = (0.5, 0, 0.5) in the reciprocal axes of the cell that is given, where a distortion would double the primitive cell, the phonons are merely interpolated, so an instability there could be missed.", "The remaining notes are on the crystal's structure and ground state.", "The crystal's relaxation began in space group Fm-3m with 29 atoms in the primitive cell, and didn't keep that symmetry.", "DFT often gives a metal weak moments that the real one lacks, so this one's may not be real."]}, "run_times": {"this_property": ["r²SCAN single point (29 atoms, 3×3×3 k-mesh): 16 s on 4 vCPUs (AMD EPYC).", "r²SCAN single point (29 atoms, 6×6×6 k-mesh): 16 s on 16 vCPUs (AMD EPYC).", "r²SCAN relaxation (29 atoms, 5×5×5 k-mesh, 6 steps): 25 s on 16 vCPUs (AMD EPYC).", "r²SCAN DFPT electron–phonon coupling with its ground state, Boltzmann resistivity and Eliashberg equations (29 atoms, 108 k-points, 4-point q-mesh, 2,048-point fine k- and q-mesh): 4.2 h on 60 vCPUs (Intel Xeon).", "Together these used 250 vCPU-hours."]}}